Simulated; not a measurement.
{"formula": "Bi2MoO6", "space_group": "P2_1/c", "property": "the electronic and static permittivities, Born charges and optical vibrations at Γ", "method": {"name": "the dielectric response, starting from the crystal as relaxed in r²SCANh", "program": "our DFT code", "in_general": "Perturbation theory gives the electronic permittivity and, except in most magnets, the Born charges. Where it can't take the ground state's functional, another stands in. Harmonic vibrations give the ions' part. Against measurements, r²SCAN's electronic permittivity was typically 5% off (HSE06's 2%), at worst 31% high or 66% low, and the top frequency 3%. Across 120 crystals, r²SCAN's static permittivity was typically 4% off below 20, and 21% above. Our DFT code gives the electrons' response and force constants. A repeat uses VASP. Our own scripts take slopes where runs give only forces or Berry phases, impose symmetry and sum rules, find the modes, and apply Gonze and Lee's formulas."}, "values": {"electronic_permittivity": null, "static_permittivity": null, "refractive_index": null, "birefringence": null, "lowest_optical_vibration_at_Γ_in_cm⁻¹": null, "highest_vibration_at_Γ_without_the_longitudinal_shift_in_cm⁻¹": null, "highest_vibration_at_Γ_with_the_longitudinal_shift_in_cm⁻¹": null}, "structure": {"cell": {"a": 17.274, "b": 22.524, "c": 5.606, "beta": 90.6}, "sites": [["Bi", "4e", 0.0714, 0.193, 0.0231], ["Bi", "4e", 0.0909, 0.6908, 0.0749], ["Bi", "4e", 0.0908, 0.5701, 0.4961], ["Bi", "4e", 0.241, 0.57, 1.0001], ["Bi", "4e", 0.2417, 0.1961, 0.4973], ["Bi", "4e", 0.2435, 0.6887, 0.5722], ["Bi", "4e", 0.4062, 0.6946, 0.9864], ["Bi", "4e", 0.4103, 0.065, 0.4926], ["Mo", "4e", 0.0843, 0.0686, 0.5037], ["Mo", "4e", 0.2672, 0.0608, 0.0031], ["Mo", "4e", 0.4164, 0.1834, 0.0081], ["Mo", "4e", 0.4175, 0.5563, 0.5045], ["O", "4e", 0.0145, 0.0929, 0.7084], ["O", "4e", 0.0155, 0.2471, 0.286], ["O", "4e", 0.035, 0.0433, 0.2524], ["O", "4e", 0.0444, 0.6557, 0.4131], ["O", "4e", 0.1379, 0.0087, 0.6184], ["O", "4e", 0.1378, 0.134, 0.4176], ["O", "4e", 0.1662, 0.6148, 0.7459], ["O", "4e", 0.1678, 0.7499, 0.2604], ["O", "4e", 0.1712, 0.6155, 0.2459], ["O", "4e", 0.1808, 0.2486, 0.7487], ["O", "4e", 0.2057, 0.0073, 0.1182], ["O", "4e", 0.209, 0.1147, 0.8768], ["O", "4e", 0.2981, 0.6519, 0.9086], ["O", "4e", 0.3129, 0.0988, 0.2579], ["O", "4e", 0.3201, 0.0269, 0.7602], ["O", "4e", 0.3407, 0.2282, 0.1174], ["O", "4e", 0.3494, 0.7473, 0.2417], ["O", "4e", 0.3496, 0.6034, 0.3699], ["O", "4e", 0.3676, 0.5081, 0.7091], ["O", "4e", 0.3734, 0.1391, 0.7775], ["O", "4e", 0.4579, 0.1435, 0.2516], ["O", "4e", 0.4723, 0.5227, 0.2721], ["O", "4e", 0.4754, 0.601, 0.6875], ["O", "4e", 0.4888, 0.2273, 0.885]], "relaxed_in": "r²SCANh", "starting_structure": "a measured one from the Crystallography Open Database"}, "notes_on_the_results": {"notes": ["Permittivity: no result. This cell's response would need more memory than we allow."]}, "run_times": {"this_calculation": ["Our DFT code, r²SCANh DFPT Γ-point phonons with their ground state, out of memory (144 atoms, 3 k-points): 23 min on 32 vCPUs (Intel Xeon)."]}}